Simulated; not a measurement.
{"fragment": "cyclo[C(CHC)CHCHCHCHCH]", "formula": "C8H6", "face": "Ru(10-11)", "about": "Part of a network of reactions for the thermal atomic layer deposition of Ru on itself. The slab was cut from the crystal at rev-vdW-DF2's lattice (a = 2.711, c = 4.276 Å), and is 6.5 Å thick, with its lowest 50% of atoms held. In rev-vdW-DF2 its surface energy is 10% above that of the lowest face that was tried, (0001). In rev-vdW-DF2's tests of this slab with Cl, CO and an adatom, a finer k-mesh than the energies' moved an energy of adsorption by up to 0.02 eV (1.0%), a wider cell (where the site was the same) by 0.008 eV (0.4%), and more held layers by 0.09 eV (4.8%), where the percentages are of those energies' mean size.", "method": "Plane-wave PAW DFT. rev-vdW-DF2 made the structures and vibrations, from starts that learned potentials proposed, and r²SCAN+rVV10, optB88-vdW and RPBE are single points on those structures. optB88-vdW is close kin to rev-vdW-DF2, so their agreement shows little, and RPBE has no dispersion, so it binds large fragments too weakly. A star marks what is adsorbed. Each fragment is alone in its cell on a clean face, where a film that grows is crowded and rough. Energies are electronic, with no zero-point energy unless they say so. The slab is Ru56, with its lowest 28 atoms held, in a cell of 0.93 nm² by 22.5 Å, with a dipole correction. Its k-mesh is 2×2 shifted for structures and 3×3 for energies, which are extrapolated from a Gaussian smearing of 0.2 eV. Each energy had a search for lower electronic states. rev-vdW-DF2's also tested for a magnet, and the other methods have spin only where it found one. Free molecules and solids were relaxed in rev-vdW-DF2 too, in cells and meshes of their own, and each method has one cutoff for them and the slab. Atoms count as bonded within 1.22 times the sum of their covalent radii plus 0.1 Å, and hollows of different stacking aren't told apart. Wavenumbers are with the slab held still, so by the reduced mass the stretch of a bond to one of its atoms is too low, by up to about half where that atom is much the lighter.", "search": "The learned potential PET-MAD relaxed 112 starts, which were made by docking it at random sites. It then tried 96 changes to the lowest. Another learned potential relaxed 144 more starts. DFT relaxed 4 of the proposed structures.", "known_errors": ["Against 9 binding energies of H, O and small molecules on Ru, Rh and Ir, derived from measurements, the mean absolute error was 0.33 eV (29% of the mean size) in rev-vdW-DF2, 0.49 (43%) in r²SCAN+rVV10, 0.33 (29%) in optB88-vdW and 0.29 (25%) in RPBE. In rev-vdW-DF2, all of them were too strong. RPBE's error is mostly that of NH₃ and two alkanes, which it binds too weakly or not at all. In rev-vdW-DF2, 7 differences between them of over 0.2 eV (0.61 on average) were 25% off, and 100% had the right sign. So rev-vdW-DF2 missed our pass mark (0.2 eV and 25%, with differences under 50% off and 85% right in sign). Trends between faces are barely tested. No measured case had a halogen, a precursor or a large ligand, or was on Mo or a compound.", "A random 75 early fragments were searched again, about three times as hard and from another seed. In rev-vdW-DF2 that found a state over 0.1 eV lower (3% of a mean formation energy) in 6 of them, by at most 0.8 eV. The larger ones among them had had about 50 to 65 starts on PET-MAD, where later ones have 112."], "first_starts_that_became_something_else_on_PET-MAD": {"cyclo[C(CHC)CHCCHCHCH]* + H*": 5, "cyclo[C(CHC)CHCHCCHCH]* + H*": 4, "cyclo[C(CHC)CCHCHCHCH]* + H*": 3, "[C]1[CH][C]2[CH][CH][CH][CH]1[CH]2*": 2, "others": 2}, "formation_energy_eV": {"reaction": "8 CH4(g) → cyclo[C(CHC)CHCHCHCHCH]* + 13 H2(g)", "rev-vdW-DF2": 5.56, "r²SCAN+rVV10": 6.36, "optB88-vdW": 5.81, "RPBE": 8.65, "range": "3.09 eV, 47% of their mean size (0.80 eV without RPBE)", "signs": "agree"}, "in_rev-vdW-DF2": {"bonded": "C to 4 Ru; C to 1 Ru (×7)", "bonds_to_the_slab_Å": {"C1–Ru(s)": [2.07, 2.13, 2.14, 2.29], "C2–Ru(s)": [2.21], "C4–Ru(s)": [2.47], "C5–Ru(s)": [2.25], "C7–Ru(s)": [2.17], "C9–Ru(s)": [2.24], "C11–Ru(s)": [2.26], "C13–Ru(s)": [2.16]}, "own_bonds_Å": {"C1–C2": 1.44, "C2–C4": 1.47, "C4–C5": 1.46, "C5–C7": 1.46, "C7–C9": 1.43, "C9–C11": 1.47, "C4–C13": 1.43, "C11–C13": 1.43}, "bader_charge_e": -0.95, "bader_charges_e": {"C1": -0.56, "C2": -0.09, "C4": -0.06, "C5": -0.11, "C7": -0.11, "C9": -0.11, "C11": -0.1, "C13": -0.11}, "work_function_eV": {"clean": 5.2, "with_it": 4.23}, "d_band_centre_of_the_bonded_atoms_when_clean_eV": -1.38, "largest_move_of_a_slab_atom_Å": 0.2, "wavenumbers_cm-1": "109 148 184 292 323 331 354 398 429 477 492 516 563 604 627 726 752 769 777 824 842 857 900 953 987 1088 1103 1112 1152 1225 1286 1325 1339 1378 1397 1428 3025 3027 3041 3053 3062 3076", "poses_and_their_eV_above_it_on_the_structures_mesh": [["C to 4 Ru; C to 1 Ru (×7)", 0.0], ["C to 3 Ru; C to 1 Ru (×7)", 0.12], ["C to 4 Ru; C to 1 Ru (×6); C to 2 Ru", 0.28], ["C to 4 Ru; C to 1 Ru (×6); C to 2 Ru", 0.33]], "structure_Å": "C1 0.00 0.00 0.88; C2 0.96 -0.52 1.82; H3 0.75 -1.34 2.52; C4 2.12 0.36 2.03; C5 1.88 1.79 1.97; H6 0.90 2.13 2.33; C7 3.00 2.70 2.16; H8 2.81 3.67 2.62; C9 4.33 2.18 2.10; H10 5.16 2.80 2.45; C11 4.55 0.73 2.10; H12 5.55 0.37 2.35; C13 3.44 -0.15 2.28; H14 3.57 -1.18 2.64; Ru(s) 1.37 1.49 -0.20; Ru(s) 1.32 -1.26 -0.23; Ru(s) -1.30 1.46 0.04; Ru(s) -1.35 -1.30 0.01; Ru(s) 3.67 0.01 0.14; Ru(s) 3.64 2.90 0.10"}, "run_times": ["a search for a fragment's poses with the learned potential PET-MAD (70 atoms): 525 s on 16 vCPUs (AMD EPYC).", "relaxations with a learned potential, and not DFT (70 atoms): 18 s on one shared H100.", "rev-vdW-DF2 relaxation of a slab, 5 runs (56 to 70 atoms): 27 to 108 s each on 16 vCPUs (AMD EPYC).", "rev-vdW-DF2 single point on a slab, with a search for lower electronic states, 3 runs (56 to 70 atoms): 19 to 218 s each on 16 vCPUs (AMD EPYC).", "r²SCAN+rVV10 single point on a slab, with a search for lower electronic states, 2 runs (56 to 70 atoms): 134 to 163 s each on 16 vCPUs (AMD EPYC).", "optB88-vdW single point on a slab, with a search for lower electronic states, 2 runs (56 to 70 atoms): 45 to 54 s each on 16 vCPUs (AMD EPYC).", "RPBE single point on a slab, with a search for lower electronic states, 2 runs (56 to 70 atoms): 37 to 65 s each on 16 vCPUs (AMD EPYC, Intel Xeon).", "rev-vdW-DF2 force constants of an adsorbate by finite differences in the DFT code, 3 runs (70 atoms): 443 to 621 s each on 16 vCPUs (AMD EPYC, Intel Xeon)."]}